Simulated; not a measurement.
{"formula": "Mg4CuGa", "space_group": "C2/c", "property": "plasma frequency and Fermi velocity", "method": {"name": "r²SCAN", "program": "The DFT code and BoltzTraP2 26.3.1", "known_error": "In our tests on 28 metals, its plasma frequencies missed the measured ones by 13% in the median and were mostly too high, most of all in the magnets Fe and FeSn, at 1.7 and 2.6 times the measured."}, "notes": ["BoltzTraP2 interpolated the bands from 5414 irreducible k-points. The sums over the Fermi surface are at 300 K, without spin–orbit coupling. The plasma frequency is Drude's, unscreened. All electrons are taken to have one mean free path λ, which isn't calculated. Correlations that make electrons heavier are left out."], "values": {"plasma_frequency_eV": 5.33, "rms_fermi_velocity_1e5_m_per_s": 7.71, "resistivity_times_mean_free_path_1e-16_ohm_m2": 14.6, "lowest_plasma_frequency_eV": 4.97, "highest_plasma_frequency_eV": 5.65, "resistivity_times_mean_free_path_along_best_axis_1e-16_ohm_m2": 13.4, "resistivity_times_mean_free_path_along_worst_axis_1e-16_ohm_m2": 16.0}, "structure": {"cell": {"a": 7.933, "b": 12.23, "c": 5.121, "beta": 111.37}, "sites": [["Mg", "8f", 0.1147, 0.1782, 0.0662], ["Mg", "8f", 0.2034, 0.4223, 0.3379], ["Cu", "4e", 0, 0.0027, 0.25], ["Ga", "4e", 0, 0.6274, 0.25]], "relaxed_in": "r²SCAN", "starting_structure": "a calculated one from the Alexandria database"}, "ground_state": {"method": "r²SCAN", "program": "dft", "energy_above_hull_meV_per_atom": 46, "magnetic_order": "none"}, "notes_on_the_results": {"notes": ["The plasma frequency is 5.65 eV at 6° from a, 5.34 at 6° from the normal to the ab plane and 4.97 along b, with a root mean square of 5.33. On their own k-mesh, these sums have 0.35 states per eV and atom at the Fermi level.", "The resistivity times λ is 13.4 × 10⁻¹⁶ Ω m² along a, 14.7 normal to the ab plane and 16.0 along b, with a harmonic mean of 14.6.", "The remaining notes are on the crystal's structure and ground state.", "Another structure of this formula, one from Alexandria in space group I422, lies 22 meV per atom below the crystal."]}, "run_times": {"this_property": ["r²SCAN single point with band energies, 13 runs (12 atoms, 200 k-points): from 10 s (bands at 320 k-points) to 96 s (bands at 1,353 k-points) on 16 vCPUs, summing to 7.6 min.", "BoltzTraP2, band interpolation and Boltzmann transport, 4 runs (12 atoms): from 7 s (5 bands, 103 irreducible k-points) to 25 s (6 bands, 1,998 irreducible k-points) on 4 vCPUs (Intel Xeon), summing to 50 s.", "BoltzTraP2, band interpolation and Boltzmann transport (12 atoms, 6 bands, 5,414 irreducible k-points): 70 s on 32 vCPUs (AMD EPYC).", "Together these used 2.7 vCPU-hours."]}}